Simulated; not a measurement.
{"formula": "CsNi(SeO4)2", "space_group": "R-3", "property": "refractive index and optical absorption", "method": {"name": "r²SCAN+U by independent particles, moved to HSE06's gap, without excitons, local fields, phonons or spin–orbit coupling", "program": "dft", "known_error": "We have no test on magnets, and in our tests on 54 other crystals with direct gaps over 1.2 eV, it missed the refractive index measured below the gap by 3% on average."}, "notes": ["The onsets share the error of HSE06's gap. In our tests on 44 magnetic insulators of 3d metals, HSE06 missed the measured gap, mostly an edge of absorption, by 0.7 eV on average, and was usually too wide.", "The remaining notes are on the crystal's structure and ground state.", "In our tests on oxides, the gap in r²SCAN with a U missed measured ones by 0.5 eV on average, and was about as often too wide as too narrow.", "r²SCAN+U can choose the wrong magnetic order, or give one to a crystal that really has none."], "caution": "Some of these results are doubtful; see the notes after them.", "structure": {"cell": {"a": 4.912, "c": 27.463}, "sites": [["Cs", "3a", 0, 0, 0], ["Ni", "3b", 0, 0, 0.5], ["Se", "6c", 0, 0, 0.2272], ["O", "6c", 0, 0, 0.2862], ["O", "18f", 0.0013, 0.3577, 0.1243]], "relaxed_in": "r²SCAN+U (U = 2.4 eV on Ni)", "starting_structure": "a calculated one from the Alexandria database"}, "values": {"refractive_index_at_long_wavelengths": 1.91, "electronic_permittivity": 3.64, "refractive_index_at_589_nm": 2.09, "refractive_index_at_589_nm_by_polarisation": {"across c": 2.1, "along c": 2.08}, "birefringence_at_long_wavelengths": 0.233, "birefringence_at_589_nm": 0.421, "abbe_number": null, "onset_of_direct_absorption_at_1_per_μm_eV": 2.33, "onset_above_band_gap_eV": 0.07, "onset_of_direct_absorption_at_10_per_μm_eV": 2.57, "direct_absorption_at_589_nm_per_μm": 0, "efficiency_of_an_ideal_solar_cell_0.5_μm_thick_by_direct_absorption_percent": 13.6}, "ground_state": {"method": "r²SCAN+U", "program": "dft", "energy_above_hull_meV_per_atom": 57, "magnetic_order": "antiferromagnetic", "kind_of_order_is_decided_in_this_method": false}, "notes_on_the_results": {"notes": ["Every transition is moved up by 1.44 eV, which makes the least direct gap 2.31 eV, as in HSE06. The band gap in HSE06 is 2.26 eV, and without phonons nothing is absorbed between the two.", "The transition across r²SCAN+U's least direct gap is forbidden or nearly so: its Kane energy 2|p|²/m is under 0.01 eV. No transition at that point up to 3.0 eV higher has a mean Kane energy of 1 eV.", "Some polarisation reaches 1 per μm at 2.31 eV, and at 2.56 eV all of them do, a spread of 0.25 eV. By axis, it is first reached at 2.32 eV across c and 2.50 eV along c. In between, the strongest absorption falls back to 0.21 per μm, at 2.48 eV.", "Up to 9 eV, the mean ε₂, smoothed by 0.1 eV, has 7 peaks, of which the lowest in energy and the most prominent are 2.8 at 2.7 eV, 2.1 at 3.7 eV, 1.4 at 5.1 eV and 2.1 at 7.3 eV.", "The mean index rises by 0.6476 from 656 to 486 nm, for an Abbe number of 1.7, which doesn't count, since the crystal absorbs at or near those wavelengths.", "Sunlight (AM1.5G) offers 9.5 mA/cm² above the band gap of 2.26 eV, of which a film 500 nm thick on a mirror, with no reflection at its front, absorbs 7.5. With only the radiative loss of a perfect absorber with that gap, a film's efficiency would be 13.6%. That is as uncertain as the absorption near the edge.", "The shift exceeds the gap that it corrects, so the strength of the absorption near the edge is uncertain. Where that absorption is strong, the index is uncertain too, even at long wavelengths. In a magnet one shift for all transitions is crude, and those within an ion's own shell, which colour many such crystals, are missing. Its magnetic order, with its orbitals, has less symmetry than the given structure, and so adds to any difference between polarisations. Domains, or warmth, would average that part out.", "The order of its spins splits polarisations that the given structure makes alike, so the spread of the onsets is unsure, and the birefringence may owe something to that order.", "The remaining notes are on the crystal's structure and ground state.", "The magnetic order is undecided, since the lowest states are too close to rank with confidence.", "A distortion to a lower symmetry strains the crystal by up to 2.5% and shifts atoms by up to 0.10 Å, which is averaged out in the structure that is given."]}, "run_times": {"this_property": ["HSE06 single point with band energies (24 atoms, 30 k-points, bands at 8 k-points, spin-polarised): 1.9 min on 16 vCPUs (Intel Xeon).", "r²SCAN+U single point with independent-particle optics (24 atoms, 120 k-points, 60-point k-mesh for the optics, 196 bands, k·p interpolation between the k-points, spin-polarised): 2.7 min on 16 vCPUs (Intel Xeon).", "r²SCAN+U single point with independent-particle optics (24 atoms, 120 k-points, 1 k-point for the optics, 42 empty bands, spin-polarised): 2.3 min on 16 vCPUs (Intel Xeon).", "Together these used 1.9 vCPU-hours."]}}